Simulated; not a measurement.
{"formula": "Li2In2GeSe6", "space_group": "Cc", "property": "relaxed structure and ground state", "method": {"name": "r²SCAN0", "program": "dft", "in_general": "The crystal is relaxed with density functional theory in a plane-wave PAW code, using r²SCAN0, a hybrid of r²SCAN with a quarter of exact exchange, with spin. DFT starts from a learned potential's guess (PET-MAD or PET-OMat) where that lies near the starting structure, and from the starting structure too where the guess goes far. A few collinear magnetic orders are tried wherever a moment survives, and the relaxation keeps the starting symmetry unless such an order lowers it. All this is at 0 K, for perfectly ordered crystals, without zero-point energy, spin–orbit coupling, a Hubbard U or long-range dispersion forces. Here r²SCAN relaxes each crystal first and searches its magnetic orders. r²SCAN0 then relaxes it again on a coarser k-mesh, and its energy is corrected to the usual mesh by the change that r²SCAN shows between the two. In HSE06, where we tested it, that leaves an error of about 2 meV per atom in an insulator, and up to 20 in a metal. Where both functionals give a crystal no moments and a gap of over 0.15 eV, and r²SCAN shows that the coarser mesh displaces its structure, that is corrected in the same way.", "caveats": ["r²SCAN0 is meant for wide gaps. In our tests, those that it put under 5 eV were 0.8 eV too wide on average."]}, "values": {"volume_Å3_per_atom": 26.21, "density_g_per_cm3": 4.55, "formation_energy_eV_per_atom": -0.916, "band_gap_eV": 3.15, "least_direct_gap_eV": 3.15, "magnetic_order": "none"}, "structure": {"cell": {"a": 12.812, "b": 7.509, "c": 12.732, "beta": 109.7}, "sites": [["Li", "4a", 0, 0.1016, 0], ["Li", "4a", 0.2063, 0.291, 0.6622], ["In", "4a", 0.0181, 0.41, 0.3096], ["In", "4a", 0.3437, 0.0695, 0.0057], ["Ge", "4a", 0.2715, 0.2322, 0.2492], ["Se", "4a", 0.013, 0.2568, 0.4901], ["Se", "4a", 0.1976, 0.2572, 0.0568], ["Se", "4a", 0.2018, 0.9786, 0.3046], ["Se", "4a", 0.2215, 0.4847, 0.3271], ["Se", "4a", 0.3945, 0.2236, 0.6204], ["Se", "4a", 0.4632, 0.2468, 0.3048]], "relaxed_in": "r²SCAN0", "starting_structure": "a measured one from the Crystallography Open Database", "before_relaxation": {"space_group": "Cc", "cell": {"a": 12.723, "b": 7.453, "c": 12.67, "beta": 109.83}, "sites": [["Li", "4a", 0, 0.099, 0], ["Li", "4a", 0.2073, 0.306, 0.6514], ["In", "4a", 0.0189, 0.4084, 0.3067], ["In", "4a", 0.3421, 0.0711, 0.0029], ["Ge", "4a", 0.2721, 0.2323, 0.2472], ["Se", "4a", 0.0131, 0.2558, 0.4877], ["Se", "4a", 0.1963, 0.264, 0.0536], ["Se", "4a", 0.1995, 0.9772, 0.3009], ["Se", "4a", 0.2247, 0.4853, 0.3295], ["Se", "4a", 0.3947, 0.2253, 0.6164], ["Se", "4a", 0.4654, 0.248, 0.299]]}}, "measured": ["Measured at an unlisted temperature: a = 12.723 Å, b = 7.453 Å, c = 12.670 Å and β = 109.83° (Yin et al., Inorganic Chemistry, 2012; COD 4329226). The relaxed volume is 2.0% larger. In the measured cell, the relaxed fractional coordinates put every atom within 0.15 Å of its measured place."], "notes_on_the_results": {"notes": ["Relaxed Li₂In₂GeSe₆: space group Cc, 22 atoms in the primitive cell, 26.21 Å³ per atom, 4.55 g/cm³", "Neighbours: Li1 and Li2 have 4 Se at 2.63 to 2.73 Å [LiSe₄, with angles of 85 to 124°]. In1 and In2 have 4 Se at 2.59 to 2.62 Å [InSe₄, with angles of 90 to 117°]. Ge has 4 Se (1 at 2.31, 2 at 2.32 and 1 at 2.33 Å) [GeSe₄ tetrahedron, angles 104 to 115°]. Se1 and Se5 have 2 In at 2.59 to 2.60 Å and 2 Li at 2.69 to 2.71 Å. Se2, Se3, Se4 and Se6 have 1 Ge at 2.31 to 2.33 Å, 1 In at 2.60 to 2.62 Å and 1 Li at 2.63 to 2.73 Å. The shortest In–Ge distance is 3.73 Å, Li–Ge 3.75 Å and In–In 3.87 Å.", "DFT ends in this structure both from the starting structure and from a learned potential's guess. Those two relaxations were in r²SCAN, from whose result r²SCAN0 went on.", "Formation energy: −0.916 eV per atom, from bcc Li (space group Im-3m), tetragonal In (space group I4/mmm), Ge (space group Fd-3m) and trigonal Se (space group P3_121).", "Magnetism: no moments.", "r²SCAN had relaxed the crystal to 26.52 Å³ per atom.", "Band gap (r²SCAN0): 3.15 eV, direct, at Γ. On this structure r²SCAN's gap is 1.73 eV, and direct. r²SCAN0 is meant for wide gaps. In our tests, those that it put under 5 eV were 0.8 eV too wide on average."]}, "run_times": {"this_calculation": ["The learned potential PET-MAD, first guess at the structure, which DFT may not use (22 atoms): 12 s on 4 vCPUs (AMD EPYC).", "r²SCAN single point, 3 runs (22 atoms): from 19 s (15 k-points) to 63 s (18 k-points, spin-polarised) on 4 vCPUs, summing to 2.3 min.", "r²SCAN single point, 2 runs (22 atoms): 12 s (64 k-points) and 14 s (75 k-points) on 16 vCPUs (AMD EPYC).", "r²SCAN relaxation, 2 runs (22 atoms, 5 steps): 12 s (18 k-points) and 20 s (15 k-points) on 16 vCPUs.", "r²SCAN0 relaxation (22 atoms, 15 k-points, 7 steps): 2.1 min on 16 vCPUs (AMD EPYC).", "r²SCAN single point with band energies (22 atoms, 18 k-points, bands at 60 k-points): 45 s on 16 vCPUs (AMD EPYC).", "r²SCAN single point with band energies (22 atoms, 18 k-points, bands at 5 k-points): 30 s on 4 vCPUs (AMD EPYC).", "r²SCAN0 single point with band energies (22 atoms, 18 k-points, bands at 2 k-points): 70 s on 32 vCPUs (Intel Xeon).", "Together these used 1.8 vCPU-hours."]}}